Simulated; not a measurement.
{"formula": "Ca2LaGa4", "space_group": "Immm", "property": "Bader charges", "method": {"name": "r²SCAN, with Bader's analysis of the density", "program": "our DFT code", "known_error": "In our tests on over 100 crystals, our DFT code's and VASP's mean charges of an element differed by 0.01 e in the median, and by about 0.3 e at most, in perchlorates, where our DFT code's match a calculation with all the electrons."}, "notes": ["Sites are numbered by element in the order of the structure's list, and are given only where an element's atoms differ by 0.05 e or more.", "A Bader charge is not an oxidation state: in a salt it's usually smaller, and in an alloy it also counts how the atoms share the space.", "Our own script averages the atoms' charges, and gives any maximum of the density on a bond between two like atoms of a non-metal or metalloid to those atoms.", "Electrons between the atoms, as in an electride, count as an atom's unless the density has a maximum there."], "values": {"mean_charges_e": {"Ca": 1.36, "La": 1.47, "Ga": -1.05}, "charges_of_unlike_sites_e": {"Ga1": -1.27, "Ga2": -0.83}, "mean_basin_volumes_Å3": {"Ca": 16.2, "La": 24.3, "Ga": 30.2}}, "structure": {"cell": {"a": 4.275, "b": 4.457, "c": 18.625}, "sites": [["Ca", "4i", 0, 0, 0.1857], ["La", "2b", 0, 0.5, 0.5], ["Ga", "4i", 0, 0, 0.3611], ["Ga", "4j", 0.5, 0, 0.4331]], "relaxed_in": "r²SCAN", "starting_structure": "a calculated one from the Alexandria database"}, "ground_state": {"method": "r²SCAN", "program": "our DFT code", "energy_above_hull_meV_per_atom": 0, "magnetic_order": "none"}, "run_times": {"this_property": ["Our DFT code, r²SCAN single point with Bader charges (7 atoms, 512 k-points): 39 s on 4 vCPUs (AMD EPYC)."]}}